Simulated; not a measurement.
{"formula": "K3AuSe2", "space_group": "R-3c", "property": "band gap", "method": {"name": "HSE06, without phonons or spin–orbit coupling, but for the values that name the coupling", "program": "dft", "known_error": "In our tests on 150 semiconductors to which it gave 1 to 4 eV, HSE06 missed the measured gap by 0.3 eV on average, and was up to about 1 eV too narrow in ionic ones."}, "notes": ["The change that spin–orbit coupling makes to the gap is from HSE06 made self-consistent with it.", "In our tests on 16 gaps under 4 eV, HSE06 with the coupling was 0.2 eV narrower than measured on average, and it can be 1 eV narrower in an ionic crystal.", "Coordinates of k are in the reciprocal axes of the conventional cell."], "values": {"band_gap_eV": 3.14, "gap_type": "indirect", "valence_top_at": "zone-boundary point k = (0, 0.5, 1)", "conduction_bottom_at": "Γ", "least_direct_gap_eV": 3.27, "least_direct_gap_at": "Γ", "band_gap_with_spin_orbit_eV": 3.02, "least_direct_gap_with_spin_orbit_eV": 3.12}, "structure": {"cell": {"a": 8.836, "c": 18.083}, "sites": [["K", "18e", 0.2908, 0, 0.25], ["Au", "6b", 0, 0, 0], ["Se", "12c", 0, 0, 0.1344]], "relaxed_in": "r²SCAN+rVV10", "starting_structure": "a measured one from the Crystallography Open Database"}, "ground_state": {"method": "r²SCAN+rVV10", "program": "dft", "energy_above_hull_meV_per_atom": 0, "band_gap_eV": 2.53, "band_gap_with_spin_orbit_eV": 2.41, "magnetic_order": "none"}, "run_times": {"this_property": ["HSE06 single point with band energies, 2 runs (12 atoms): 20 s (16 k-points, bands at 1 k-point) and 28 s (3×3×3 k-mesh, bands at 3 k-points) on 16 vCPUs (AMD EPYC).", "HSE06+SOC single point with band energies (12 atoms, 16 k-points, bands at 1 k-point): 84 s on 32 vCPUs (AMD EPYC).", "Together these used 58 vCPU-minutes."]}}